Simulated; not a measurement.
{"formula": "CoRhPt2", "space_group": "Cmmm", "property": "optical response and colour of a metal", "method": {"name": "r²SCAN", "program": "dft", "known_error": "In our tests on 21 metals, its reflectance near 633 nm missed the measured one by 4 percentage points in the median, but by 19 to 28 in copper, TiN and AuAl₂, and in an earlier test by 38 in VN."}, "notes": ["The spectrum is that of independent particles, without local fields or spin–orbit coupling. The free electrons' damping isn't calculated, but taken as 0.1 eV. The transitions between bands are smeared by 0.1 eV, and their lifetimes, which would smooth peaks and dips, are left out.", "A reflectance is a flat surface's at normal incidence, and the colour is that of its mirror reflection in daylight. They and ε are means over polarisations. The film is free-standing and has that mean ε, and the sunlight is AM1.5G. The sphere is far smaller than the wavelength, and a value for a range is a mean over photon energy.", "These are the figures of the magnetic order that is given, and can change much with that order. The plasma energy and colour can be far off if the moments are false.", "The lowest plasmon is taken as the first energy at which ε₁ rises through zero with an ε₂ under 2, or under 5 if that zero is sharp.", "The remaining notes are on the crystal's structure and ground state.", "r²SCAN puts the magnetic metals Cr, Fe and Co too low in energy beside many of their compounds, so one that has been made can seem unstable, most of all where that element is among its competing phases.", "r²SCAN can give a metal moments that are too large, or that the real one lacks, and can choose the wrong order."], "structure": {"cell": {"a": 5.388, "b": 7.7, "c": 2.705}, "sites": [["Co", "2a", 0, 0, 0], ["Rh", "2b", 0.5, 0, 0], ["Pt", "4f", 0.25, 0.25, 0.5]], "relaxed_in": "r²SCAN", "starting_structure": "a calculated one from the Alexandria database"}, "values": {"unscreened_plasma_energy_of_free_electrons_eV": 7.06, "least_unscreened_plasma_energy_over_polarisations_eV": 6.53, "polarisation_of_plasmon_and_onset": "along c", "lowest_plasmon_eV": null, "interband_onset_eV": null, "reflectance_percent": {"450 nm": 69, "550 nm": 73, "633 nm": 75, "650 nm": 75}, "permittivity_at_633_nm": {"ε1": -22, "ε2": 28}, "interband_ε2": {"0.5 eV": 93, "0.75 eV": 69, "1 eV": 49, "1.25 eV": 47, "1.5 eV": 40, "2 eV": 26, "3 eV": 13, "5 eV": 5.5}, "plasmonic_quality_−ε1/ε2_at_633_nm": 0.78, "colour_CIELAB": {"L*": 88, "a*": 0, "b*": 3, "C*": 3}, "sunlight_absorbed_by_an_opaque_piece_percent": 24, "daylight_through_a_10_nm_film_percent": 15, "width_of_hyperbolic_range_eV": 0.0, "absorption_of_a_small_sphere_in_water_um2_per_um3": {"400 to 700 nm": 11, "700 to 1350 nm": 2.5}, "mean_interband_ε2_from_800_to_2500_nm": 57}, "ground_state": {"method": "r²SCAN", "program": "dft", "energy_above_hull_meV_per_atom": 8, "magnetic_order": "ferromagnetic"}, "notes_on_the_results": {"notes": ["The free electrons' plasma energy is 7.06 eV (7.0 along a, 6.5 along b and 7.6 along c). The plasmon is given for light polarised along c, where the crystal conducts best. That polarisation's ε₁ first rises through zero at 8.56 eV, but with an ε₂ of 3.2 that is too damped to count as a plasmon. With such a loss a zero counts only if its width is under a fifth of its energy, and this one's width is more than that energy. That polarisation has no plasmon up to 24 eV.", "For light polarised along c, the ε₂ of the transitions between bands is already over 1 at 0.3 eV, the lowest energy that is looked at, so no onset is given.", "At 633 nm, depending on the polarisation, it reflects 75% along a, 71% along b and 78% along c, a contrast of 7 points.", "The absorption of a small sphere of it in water has no strong, clear peak between 0.5 and 5 eV, but rises to 96 μm² per μm³ by 5 eV. The sphere's plasmon needs ε₁ near −3.5 and a small ε₂.", "From 7.32 eV to 8 eV, the highest that is looked at, ε₁ is negative for one polarisation and positive for another. But to count as hyperbolic it has to be larger in size than ε₂ in both, and no such range is 0.05 eV wide. Within that stretch it comes nearest at 7.80 eV, where ε is −0.42 + 3.5i along a, 0.23 + 3.7i along b and −0.39 + 3.6i along c."]}, "run_times": {"this_property": ["r²SCAN single point with independent-particle optics (4 atoms, 4,080 k-points, 2,040-point k-mesh for the optics, 78 bands, k·p interpolation between the k-points, spin-polarised): 1.8 min on 16 vCPUs (AMD EPYC)."]}}